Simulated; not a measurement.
{"formula": "RbGaCl4", "space_group": "Pnma", "property": "lattice thermal conductivity", "of": {"temperature_K": 300}, "method": {"name": "harmonic phonons by finite displacements in r²SCAN+rVV10", "program": "Our DFT code for the forces and phonopy 4.13 for the interpolation, with our own scripts for the force constants and sums", "known_error": "In our tests of r²SCAN, 11 of 136 crystals with a measured structure had an imaginary mode, and in 7 crystals whose lowest mode was at 20i to 73i cm⁻¹, VASP's lay within 9 cm⁻¹ of it."}, "notes": ["The remaining notes are on the crystal's structure and ground state.", "The gap of a halide in r²SCAN+rVV10 is typically 25 to 35% too narrow, by our tests."], "caution": "Some of these results are doubtful; see the notes after them.", "structure": {"cell": {"a": 10.961, "b": 6.985, "c": 9.237}, "sites": [["Rb", "4c", 0.1835, 0.25, 0.181], ["Ga", "4c", 0.0696, 0.25, 0.6892], ["Cl", "4c", 0.2321, 0.25, 0.5541], ["Cl", "4c", 0.4012, 0.25, 0.9349], ["Cl", "8d", 0.077, -0.0008, 0.8298]], "relaxed_in": "r²SCAN+rVV10", "starting_structure": "a measured one from the Crystallography Open Database"}, "values": {"conductivity_W_per_m_K": null}, "ground_state": {"method": "r²SCAN+rVV10", "program": "our DFT code", "energy_above_hull_meV_per_atom": 0, "magnetic_order": "none"}, "notes_on_the_results": {"notes": ["No conductivity was calculated, since the Boltzmann equation needs every phonon to be real.", "There are imaginary modes at 6 of the 8 wavevectors that were calculated. The lowest calculated mode is 27i cm⁻¹ at Γ. It has 78% of its kinetic energy on Cl and 21% on Rb. Cl moves furthest. So the crystal would distort at 0 K, unless zero-point motion prevents it. Heat can make such a structure stable, which harmonic phonons can't show."]}, "run_times": {"this_property": ["Our DFT code, r²SCAN+rVV10 single point (24 atoms, 16 k-points): 31 s on 4 vCPUs (AMD EPYC).", "Our DFT code, r²SCAN+rVV10 single point, 92 runs: from 9 s (24 atoms, 16 k-points) to 24 s (48 atoms, 8 k-points) on 16 vCPUs, summing to 26 min.", "Our DFT code, r²SCAN DFPT permittivity and Born charges with their ground state (24 atoms, 16 k-points, further k-points of its own for the field's response): 37 s on 16 vCPUs (AMD EPYC).", "phonopy, phonon spectrum and thermal properties from given force constants (24 atoms): 4 s on 4 vCPUs (AMD EPYC).", "phonopy, phonon density of states from given force constants (24 atoms): 2 s on 4 vCPUs (AMD EPYC).", "Together these used 7.2 vCPU-hours."]}}